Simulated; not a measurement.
{"formula": "La6SnSe3S2", "space_group": "C2/m", "property": "optical response and colour of a metal", "method": {"name": "r²SCAN+rVV10", "program": "dft", "known_error": "In our tests on 21 metals, its reflectance near 633 nm missed the measured one by 4 percentage points in the median, but by 19 to 28 in copper, TiN and AuAl₂, and in an earlier test by 38 in VN."}, "notes": ["The spectrum is that of independent particles, without local fields or spin–orbit coupling. The free electrons' damping isn't calculated, but taken as 0.1 eV. The transitions between bands are smeared by 0.1 eV, and their lifetimes, which would smooth peaks and dips, are left out.", "A reflectance is a flat surface's at normal incidence, and the colour is that of its mirror reflection in daylight. They and ε are means over polarisations. The film is free-standing and has that mean ε, and the sunlight is AM1.5G. The sphere is far smaller than the wavelength, and a value for a range is a mean over photon energy.", "r²SCAN+rVV10 misplaces the f levels of La, so the transitions from or to them are unreliable.", "The lowest plasmon is taken as the first energy at which ε₁ rises through zero with an ε₂ under 2, or under 5 if that zero is sharp. The strongest peak of energy loss can lie far higher. Over 8 eV ε₁ often grazes zero, so the plasmon can be many eV wide, and another zero could have counted. Its energy hasn't been tested against measurement."], "values": {"unscreened_plasma_energy_of_free_electrons_eV": 3.2, "least_unscreened_plasma_energy_over_polarisations_eV": 2.82, "polarisation_of_plasmon_and_onset": "in the direction in which the crystal conducts best", "lowest_plasmon_eV": 11.74, "interband_onset_eV": null, "reflectance_percent": {"450 nm": 25, "550 nm": 28, "633 nm": 30, "650 nm": 31}, "permittivity_at_633_nm": {"ε1": 1.1, "ε2": 5.9}, "interband_ε2": {"0.5 eV": 37, "0.75 eV": 13, "1 eV": 6.5, "1.25 eV": 5.3, "1.5 eV": 6.0, "2 eV": 5.7, "3 eV": 4.4, "5 eV": 6.9}, "colour_CIELAB": {"L*": 60, "a*": 1, "b*": 5, "C*": 5}, "sunlight_absorbed_by_an_opaque_piece_percent": 56, "daylight_through_a_10_nm_film_percent": 58, "width_of_hyperbolic_range_eV": 0.0, "absorption_of_a_small_sphere_in_water_um2_per_um3": {"400 to 700 nm": 24, "700 to 1350 nm": 17}, "mean_interband_ε2_from_800_to_2500_nm": 11}, "structure": {"cell": {"a": 18.842, "b": 4.322, "c": 8.629, "beta": 103.59}, "sites": [["La", "4i", 0.1697, 0, 0.0956], ["La", "4i", 0.1704, 0, 0.5755], ["La", "4i", 0.4954, 0, 0.7405], ["Sn", "2a", 0, 0, 0], ["Se", "2c", 0, 0, 0.5], ["Se", "4i", 0.3355, 0, 0.1691], ["S", "4i", 0.3313, 0, 0.6637]], "relaxed_in": "r²SCAN+rVV10", "starting_structure": "a calculated one from the Alexandria database"}, "ground_state": {"method": "r²SCAN+rVV10", "program": "dft", "energy_above_hull_meV_per_atom": 37, "magnetic_order": "none"}, "notes_on_the_results": {"notes": ["The free electrons' plasma energy is 3.20 eV (3.6 along b, 3.2 at 25° from a and 2.8 at 11° from c). The plasmon is given for light polarised in the direction in which the crystal conducts best. That polarisation's ε₁ first rises through zero at 1.86 eV, but with an ε₂ of 5.2 that is too damped to count as a plasmon. The lowest zero that is sharp, or has little loss, is the plasmon at 11.74 eV.", "Up to 8 eV, the mean ε₂ of the transitions between bands has a local peak of 8.0 at 5.4 eV. For light polarised in the direction in which the crystal conducts best, the ε₂ of the transitions between bands is already over 1 at 0.3 eV, the lowest energy that is looked at, so no onset is given. A clear window, in which it stays under 1 just above the plasmon, is looked for only where the plasmon lies under 5 eV.", "At 633 nm, depending on the polarisation, the reflectance runs from 28 to 33%, a contrast of 5 points.", "Between 0.5 and 5 eV, a small sphere of it in water absorbs with its most prominent peak at 3.03 eV, where its cross-section for each volume is 26 μm² per μm³ and ε is 1.7 + 4.6i for the polarisation that absorbs most. The sphere's plasmon needs ε₁ near −3.5 and a small ε₂.", "From 7.08 eV to 7.58 eV, ε₁ is negative for one polarisation and positive for another, and that is the widest of several such stretches. But to count as hyperbolic it has to be larger in size than ε₂ in both, and no such range is 0.05 eV wide. Within that stretch it comes nearest at 7.48 eV, where ε is −0.33 + 6.7i nearly perpendicular to the bc plane and 0.47 + 6.8i at 3° from c."]}, "run_times": {"this_property": ["r²SCAN+rVV10 single point with independent-particle optics (12 atoms, 200 k-points, 100-point k-mesh for the optics, 236 bands, k·p interpolation between the k-points): 1.8 min on 16 vCPUs (AMD EPYC)."]}}